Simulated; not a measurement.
{"capacitor": "A film of wurtzite AlN (0001), 8 cation planes thick, at the polar bulk's lattice, between N-ended HfN(111) electrodes", "model": "It's a periodic stack at 0 K, which starts as one domain with abrupt, coherent interfaces, though the search may move their outermost anions. One slab of the electrode joins the film's top to the next image's bottom, which shorts the capacitor. The cell's area is 8.3 Å², each plane has 1 of the film's cations, and the electrodes are strained onto it. Unless a change is named, the film starts stoichiometric, in whole bilayers. Polarisation is counted from the flat, layered form's, so it points to the metal-polar face.", "method": "Plane-wave PAW DFT in VASP 6.6.1 at 520 eV, with 16 irreducible k-points, Gaussian smearing of 0.15 eV and no spin. For each face the learned potential PET-MAD proposed structures, from a basin-hopping search of the registry and the outermost atoms' places, at one orientation of the electrode. Where it found several low ones, they were ranked by three DFT steps each, in a film of 6 cation planes whose middle was held as in the bulk. The whole stack's atoms and its third cell vector were then relaxed in r²SCAN+rVV10, with PET-MAD proposing the steps. Every other method is a single point on that structure. A barrier is the distance from the Fermi level to the film's band edge, extrapolated to its outermost cations along the straight line of the electrostatic potential at its middle's atoms, whose slope is the field. In a polar (001) fluorite that line is fitted with a tail from each face, which falls to 31% a plane, so its field is the one that the middle would have without the faces' distortions. r²SCAN+rVV10's edges are those of a crystal that repeats the film's middle, on a Γ-centred mesh and without spin–orbit coupling. Each other method's edges are those, moved by its difference from r²SCAN+rVV10 in the bulk. r²SCAN+rVV10, PBEsol, LDA and RPBE, whose gaps are too small, are each self-consistent in the whole stack, as is TASK, whose gap is wider. The values with HSE06's edges keep r²SCAN+rVV10's potential and Fermi level in the stack. The polarisation is the Berry phase of the crystal that repeats the middle, and the displacement field adds the electrons' response to the film's field, by PBEsol's optical permittivity. A layer's offset is null where it lacks a fifth or more of the bulk's anions. A contact is a pair within 1.2 times the sum of its covalent radii, and isn't a bond where anions lie between two metals.", "known_errors": "These ideal interfaces miss our marks against measured ones, which are rough, oxidised and full of defects. Our 52 barriers with HSE06's edges are a mean of 0.6 eV (28%) off, counting three that we couldn't calculate as wholly wrong, and their changes between electrodes 0.47 eV (94%), with 71% of signs right. In GaN the Fermi level always came out too near the valence band, by up to 1.2 eV. In our own tests, HSE06 in the whole stack differed from its edges alone by a mean of 0.15 eV, and by up to 0.7 (25%). An electrode twice as thick moved two stacks' barriers by up to 0.07 eV (3%), and Quantum ESPRESSO matched VASP's PBEsol barriers to a mean of 0.01 eV (under 1%). The barriers' changes on switching also miss our mark. Eight are a mean of 0.7 eV (130%) from measured ones, which is worse than guessing no change. SrRuO₃'s screening length on BaTiO₃ is 2.1 and 3.4 times two measured ones. An electrode twice as thick moved two stacks' changes by 0.05 eV (14 and 10%). Faces of nearly the same energy can have very different barriers, and the search can miss a lower one. Between HfO₂, Hf₀.₅Zr₀.₅O₂ and ZrO₂ on one electrode, beyond the usual shift between those films, 30% of the barriers differed by over 0.25 eV (14% of their mean), and the worst by 2.5 eV, which can reverse the change on switching. So such a difference may come from the face that was found, and not from the film or electrode.", "numerical_checks": "The relaxation took 5 DFT points, and left a largest force of 0.012 eV/Å. A single point with spin ended with no moment over 0.05 µB. A finer k-mesh moves PBEsol's barriers by up to 0.019 eV (0.5% of its gap), and the voltage across the film from 1.573 to 1.605 V (by 2%).", "the_film's_bulk": {"lattice": "stress-free", "atoms_in_its_cell": 4, "that_cell's_r²SCAN+rVV10_edges_A": [3.101, 3.101, 4.968], "angles_deg": [90.0, 90.0, 120.0], "gaps_eV": {"r²SCAN+rVV10": 4.93, "PBEsol": 4.22, "LDA": 4.32, "RPBE": 4.34, "TASK": 6.01, "HSE06": 5.67}, "the_polar_phase's_r²SCAN+rVV10_polarisation_across_the_film_uC_per_cm2": 135.2, "its_PBEsol_optical_permittivity": 4.7}, "the_electrodes": {"crystal": "rock-salt HfN", "face": "N-ended HfN(111)", "r²SCAN+rVV10_bulk_a_b_c_A": [4.513, 4.513, 4.513], "principal_strains_to_fit_the_film_percent": [-2.8, -2.8], "atomic_planes": 11, "atoms_in_its_first_plane": {"N": 1}}, "on_switching": {"about": "The downward state is the upward one inverted. Each polarity has its own lowest interfaces, so these include any change in their bonding or registry, which a real electrode may not follow. The effective screening length is ε₀ times the barrier's change over the displacement field's, and is negative where that bonding outweighs the imperfect screening.", "either_electrode": {"electron_barrier_with_the_polarisation_pointing_away_less_towards_it_eV": {"r²SCAN+rVV10": -1.65, "PBEsol": -1.57, "LDA": -1.59, "RPBE": -1.57, "TASK": -1.77, "the_methods_agree_in_sign": "yes", "PBEsol_on_a_finer_k-mesh": -1.61}, "r²SCAN+rVV10_effective_screening_length_A": -0.051}}, "polarised_upwards": {"outcome": "It stays polar, with 103% of the bulk's polarisation across its middle.", "between_the_outermost_cation_planes_A": 17.47, "barriers_at_the_bottom_and_top_eV": {"HSE06's edges on r²SCAN+rVV10's line-up": {"for_electrons": [1.14, 2.79], "for_holes": [4.57, 2.92]}, "r²SCAN+rVV10": {"for_electrons": [1.04, 2.69], "for_holes": [3.92, 2.27]}, "PBEsol": {"for_electrons": [0.79, 2.37], "for_holes": [3.47, 1.89]}, "LDA": {"for_electrons": [0.9, 2.49], "for_holes": [3.45, 1.87]}, "RPBE": {"for_electrons": [0.81, 2.38], "for_holes": [3.57, 2.0]}, "TASK": {"for_electrons": [1.62, 3.39], "for_holes": [4.43, 2.66]}, "PBEsol_on_a_finer_k-mesh": {"for_electrons": [0.78, 2.38], "for_holes": [3.48, 1.87]}}, "upward_field_in_the_film_MV_per_cm": {"r²SCAN+rVV10": 9.4, "PBEsol": 9.0, "LDA": 9.1, "RPBE": 9.0, "TASK": 10.1}, "r²SCAN+rVV10_in_the_middle": {"upward_polarisation_of_its_structure_at_no_field_uC_per_cm2": 139.4, "upward_displacement_field_uC_per_cm2": 143.3, "strain_across_the_film_percent": 0.4}, "r²SCAN+rVV10_cation_planes_from_the_bottom": {"height_A": [0.0, 2.51, 5.0, 7.5, 9.99, 12.49, 14.98, 17.47], "cations'_offset_above_their_layer's_anions_A": [0.54, 0.62, 0.61, 0.61, 0.61, 0.61, 0.61, 0.61], "that_offset_in_the_bulk_A": [0.59, 0.59, 0.59, 0.59, 0.59, 0.59, 0.59, 0.59], "states_at_the_Fermi_level_per_eV_and_cation": [0.0028, 0.00056, 6.4e-05, 8.1e-06, 5.4e-06, 3.1e-05, 0.00061, 0.0055], "cations'_mean_Bader_charge_e": [2.4, 2.39, 2.4, 2.4, 2.4, 2.4, 2.4, 2.4]}, "r²SCAN+rVV10_interfaces": {"bottom": {"outermost_cations_to_the_electrode's_first_plane_A": 2.05, "that_plane's_buckling_A": 0.0, "outermost_non-metals'_heights_beyond_those_cations_A": {"N": [0.54]}, "contacts_from_the_film_to_the_electrode": [{"pair": "N–N", "per_nm2": 12.0, "shortest_and_mean_A": [1.53, 1.53]}], "Bader_charge_of_the_electrode's_nearer_half_e_per_nm2": -1.77, "outermost_non-metals'_mean_Bader_charges_e": {"N": -1.66}, "search": "PET-MAD relaxed 192 structures, and DFT tried 4. In J/m² over the chosen one they had 0.45, 0.00, 0.34, 0.40 in r²SCAN+rVV10, roughly, and -0.05, 0.00, 0.06, 0.07 on PET-MAD."}, "top": {"outermost_cations_to_the_electrode's_first_plane_A": 1.87, "that_plane's_buckling_A": 0.0, "outermost_non-metals'_heights_beyond_those_cations_A": {"N": [-0.61]}, "contacts_from_the_film_to_the_electrode": [{"pair": "Al–N", "per_nm2": 12.0, "shortest_and_mean_A": [1.87, 1.87]}, {"pair": "Al–Hf", "per_nm2": 36.0, "shortest_and_mean_A": [3.46, 3.47]}], "Bader_charge_of_the_electrode's_nearer_half_e_per_nm2": -7.23, "outermost_non-metals'_mean_Bader_charges_e": {"N": -2.39}, "search": "Of 192 structures relaxed on PET-MAD, no other was distinct and low enough to try in DFT."}}, "r²SCAN+rVV10_structure": {"formula": "Al8N14Hf5", "cell_A": [[3.101, 0.0, 0.0], [-1.55, 2.685, 0.0], [0.215, -0.089, 34.46]], "atoms_x_y_z_A": "N 1.44 0.96 -7.29; Hf -0.10 1.85 -5.93; N 2.99 0.07 -4.61; Hf 1.44 0.97 -3.29; N -0.13 1.87 -2.05; N 0.11 1.75 -0.54; Al -1.44 2.64 0.00; N -1.46 2.65 1.89; Al 1.64 0.86 2.51; N 1.64 0.86 4.39; Al -1.46 2.65 5.00; N -1.46 2.65 6.89; Al 1.64 0.86 7.50; N 1.65 0.86 9.38; Al -1.46 2.66 9.99; N -1.46 2.66 11.88; Al 1.65 0.87 12.49; N 1.64 0.87 14.37; Al -1.46 2.66 14.98; N -1.46 2.66 16.86; Al 1.64 0.87 17.47; N 1.64 0.87 19.34; Hf 0.09 1.76 20.44; N -1.46 2.66 21.81; Hf 1.64 0.87 23.18; N 0.10 1.77 24.50; Hf -1.45 2.66 25.83"}}, "run_times": ["r²SCAN+rVV10 relaxation of the film's bulk crystal in VASP (4 atoms): 126 s on 32 vCPUs (AMD EPYC).", "r²SCAN+rVV10, PBEsol, LDA, RPBE, TASK band edges of the film's bulk crystal in VASP (4 atoms): 22 s on 32 vCPUs (AMD EPYC).", "HSE06 band edges of the film's bulk crystal in VASP (4 atoms): 49 s on 32 vCPUs (AMD EPYC).", "r²SCAN+rVV10 Berry phases and PBEsol optical permittivity of the film's bulk crystal in VASP (4 atoms): 206 s on 32 vCPUs (Intel Xeon).", "r²SCAN+rVV10 relaxation of an electrode's bulk crystal in VASP (8 atoms): 1,082 s on 16 vCPUs (AMD EPYC).", "search for an interface's structure with the learned potential PET-MAD, 2 runs (19 atoms): 77 to 78 s each on 32 vCPUs (Intel Xeon).", "first relaxation of a capacitor with the learned potential PET-MAD, 5 runs (23 to 27 atoms): 10 to 15 s each on 8 vCPUs (AMD EPYC, Intel Xeon).", "r²SCAN+rVV10 relaxation of a capacitor in VASP, with steps from PET-MAD, 5 runs (23 to 27 atoms): 183 to 444 s each on 32 vCPUs (AMD EPYC).", "r²SCAN+rVV10 single point of a capacitor in VASP, with Bader charges by critic2 (27 atoms): 129 s on 32 vCPUs (AMD EPYC).", "PBEsol, LDA, RPBE single points of a capacitor in VASP (27 atoms): 99 s on 32 vCPUs (AMD EPYC).", "PBEsol single point of a capacitor in VASP (27 atoms): 188 s on 32 vCPUs (AMD EPYC).", "r²SCAN+rVV10 single point of a capacitor with spin in VASP (27 atoms): 292 s on 32 vCPUs (AMD EPYC).", "TASK single point of a capacitor in VASP (27 atoms): 150 s on 32 vCPUs (AMD EPYC).", "r²SCAN+rVV10 band edges and Berry phase of a crystal that repeats the film's middle in VASP (4 atoms): 55 s on 32 vCPUs (AMD EPYC)."]}